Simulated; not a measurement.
{"film": "RuAl", "face": "RuAl(100)", "precursor": "Ru(acac)3", "co_reactants": ["Al(CH3CH(CH2)CH3)3"], "abbreviations": {"CH3CH(CH2)CH3": "isobutyl, C4H9", "Hacac": "acetylacetone (enol), C5H8O2", "acac": "acetylacetonate, C5H7O2"}, "about": "A calculated cycle of thermal atomic layer deposition (ALD), in growth on one face of the film itself, so it says nothing of nucleation on another material. Its values are calculated, and use a measurement only where they say so. The precursor and the process may never have been tried, and volatility wasn't calculated. * marks an adsorbed species, (g) a gas and (s) a solid. Formulas show which atoms are joined, and no multiple bonds.", "caveat": "In rev-vdW-DF2's tests of this slab with Cl, CO and an adatom, a finer k-mesh than the energies' moved an energy of adsorption by up to 0.02 eV (0.9%), a wider cell (where the site was the same) by 0.02 eV (0.9%), and more held layers by 0.02 eV (1.2%), where the percentages are of those energies' mean size.", "series": ["Thermal ALD on RuAl(100) with Al(CH3CH(CH2)CH3)3, in which the metal's precursor changes", "Thermal ALD on RuAl(100) from Ru(acac)3, in which the co-reactant changes", "Thermal ALD from Ru(acac)3 and Al(CH3CH(CH2)CH3)3, in which the film or its face changes"], "conditions": "Ru(acac)3 at 10 Pa for 2 s, then Al(CH3CH(CH2)CH3)3 at 100 Pa for 10 s, each followed by 5 s in vacuum.", "method": {"slab": "The slab was cut from the crystal at rev-vdW-DF2's lattice (a = 2.993 Å), and is 8.8 Å thick, with its lowest 57% of atoms held and Al outermost. In rev-vdW-DF2 it had the lowest surface energy of 8 endings of 5 low-index faces that aren't polar, each in its smallest cell, at chemical potentials midway between those of the film's equilibria with its two neighbouring solids.", "dft": "Plane-wave PAW DFT in our DFT code. Each adsorbed fragment and each step was calculated alone on a slab about 11 to 14 Å wide. Learned potentials proposed poses and paths, and rev-vdW-DF2 gave the structures and the adsorbates' harmonic vibrations. r²SCAN+rVV10, optB88-vdW and RPBE are single points on those. optB88-vdW is close kin to rev-vdW-DF2, so their agreement shows little. RPBE has no dispersion, and can leave a molecule unbound on those structures, which acts as a false barrier to its landing, so its kinetics means little for bulky precursors.", "network": "The steps were listed by rule: the loss of each ligand, the scissions of small fragments, chosen transfers of H and of ligands, and the ways to volatile products. A step outside that list may be faster. A metal complex or silane that any of our cycles doses is taken only in the pose in which it lands, even where a step makes it on the face. Some have a form that is lower by 0.2 to about 2 eV, so such a step can be far too slow. A larger ligand breaks down only by the one or two routes that a rough search with the learned potential PET-MAD found easiest, and takes H in one order. That choice matters: for one Ru precursor, adding other cycles' carbon fragments cut the growth 7 to 600 times, and the precursor's own deposition thousands of times. The co-reactant by itself runs on all this cycle's steps, which depend on the precursor's ligands, so its own deposit, and whether growth counts as self-limited, can differ greatly between cycles on one face.", "rates": "Harmonic transition-state theory, on the adsorbates' own modes less a saddle's lowest, with those under 50 cm⁻¹ raised to that, and ideal gases with their full entropy. There's no tunnelling, and equivalent paths count once. Diffusion and a molecule's landing in its adsorbed state are assumed to have no barrier. An atom joins or leaves a solid, with no barrier, as a bare adatom. On a flat face a lone one usually lies well above the solid, so the last ligand may leave more easily at a real step or island. A metal atom can also do so with one of the face's O, as at a kink, and in a further run with one halogen. Either can give etching, which may or may not be real. Where DFT's layers of a compound film's own elements, or of Al or Zn, gather into islands, atoms also pass straight between those and the solids, which can speed etching as well as growth, though a step's values are a lone adatom's. Other atoms first have to leave theirs.", "simulation": "Our own mean-field rate equations, with 15 sites a nm² and nothing fitted to measurements, ran from the clean face for up to 100 cycles. Residues can go on building up for thousands, so even a growth that isn't marked as still changing may later fall, or stop. By-products never return, one with a metal, Si or B but no C or H leaves no faster than its vapour pressure in that functional allows (where it isn't also a reactant, and the calculated solids and 100 Pa of O2 can make it up; RPBE's is often many powers of ten above the others', and can give false etching), and the face keeps its structure. In a cycle, residues stay on top and block the face, and a solid that their chemical potentials favour is only noted. The precursor was also run by itself, on the steps that all its cycles on this face share, and once more with its metal's carbides, nitrides, oxides and phosphides free to grow and one atomic layer of the film within reach. Any carbon of its own can also become graphite, with no barrier, in a third such run, and in no other. In those three its own O, and its N except on a nitride, are crowded as its other fragments are. No other solid has a surface of its own, so the model can miss the growth of an oxide that ends a real window. The cycles ended sooner only where they repeated exactly, or were very slow to integrate. Any others are marked as still changing if their deposit varied by over 5% plus 0.005 atoms a nm² in the last 30, unless they swing. A swing's mean can depend on the time steps. The metal and each calculated compound of the film's two elements can grow, with no barrier to nucleation or to mixing, though a bare metal atom reaches a compound only through its pure solid, and one atomic layer of the earlier film can react in each cycle, or in the whole of a reactant's run by itself. Many windows rest on that depth. Bare foreign adatoms that are under 1e-20 a site name no solid, unless the face also holds islands of them, or bare carbon chains.", "crowding": "A fragment's binding weakens as in DFT's layers of it, or of one with the same two or more atoms other than H, and steeply beyond the densest, which a small cell can make too sharp for a large ligand. Any other, and NH3, is raised by the layer's spreading pressure times its van der Waals footprint, and if it's volatile by at most its binding. Any attraction in DFT's layers is left out, unless single atoms gather into islands. A gas with a calculated vapour pressure counts as volatile above 1e-4 Pa, a sharp switch that can itself start or stop the growth. Only this cycle's own layers lend their curves, so another cycle on this face may crowd the same fragment differently. A molecule that may lie on top of the layer takes almost no room, so one that evaporates slowly can pile up past a layer. A metal complex's saddle is raised as its reactants are, and any other by the mean of its two sides. There are no hydrogen bonds between unlike species, so NH3 and H2O are hindered too much. In 5678 of our rev-vdW-DF2 calculations of a fragment or a saddle in a layer of another, made after this rule was chosen, the mean rise was 0.52 eV, and 0.80 eV by this rule, whose mean error was 0.50 eV (77% of the rises' mean size). 40% of those layers were of O, CO, Cl or F, and 75% on pure metals. A full layer can jam, since a step's products need their whole size in it, which can give a false lack of growth. Growth can be very sensitive to those sizes: making one residue 7% smaller cut one cycle's a hundredfold, and giving fragments that differ only in H their own sizes, in place of one, moved some onsets by over 200 K, in several functionals alike. The model also assumes that H crowds only H, that bare metal atoms crowd only each other, that a co-reactant's own O, N, halogen, Si, B, Al or Zn species crowd only each other (but for O beside a halide or oxide precursor), and that all the rest crowd each other. In DFT's layers those groups do crowd each other. The assumption stands in for a real layer's defects and for reactions on top of it, so the groups' amounts can add up to more than a real face holds. One further run has a single group. Where a layer was calculated in two cells, and its lone fragment binds more strongly in the wider one than in the narrower, that gain is left out, as is any smaller repulsion."}, "checks_against_measurements": ["This model missed our pass mark against published processes (70% of each outcome right, and temperatures within 50 K, better than guessing their median and 75% in order). So did an earlier version, whose cases guided its changes. It ran at its own doses, on flat faces, and is fitted to no case, but wasn't built blind to any. Growth counted, self-limited or not, at any temperature that the paper tried, unless one foreign solid stayed favoured. The figures are rev-vdW-DF2's. Its new cases are too few for a pass. Of 6 processes that grew the metal, it grew it in 3, but all of those are just old cases with one more dose. In 6 that grew an oxide or a nitride, it grew no metal, but nothing else either. For 7 precursors, its temperatures of decomposition were a mean 219 K from the published ones (42% of the absolute temperature; +162 K with its sign), or 120 K (23%; +40 K) if their carbon can become graphite, against 85 K for guessing their median. Many of the published ones are only upper bounds, and one is disputed. On the old cases, which are no test of the changes, it grew the metal in 19 of the 24 that did (RPBE in 4, and rev-vdW-DF2 in 2 if every adsorbate crowds every other), and wrongly in 3 of the 11 that didn't. It was off by 78 K (16%; +58 K) in 18 lowest reported temperatures of growth, against 47 K for guessing, and by 267 K (50%; +255 K) in 8 of decomposition, or 126 K (24%; +37 K) with graphite, against 86 K. Temperatures outside 50 to 650 °C count as those ends, and without graphite 9 of the 15 precursors didn't decompose below 650 °C. Most of the processes that grew the metal burn the ligands of Ru, Rh or Ir, and none confirms the model's growth from a chloride, or of a silicide or an aluminide.", "Against the tabulated enthalpies of 26 whole reactions of 12 precursors (halides, carbonyls and RuO₄), for each molecule of precursor, the mean absolute error was 1.57 eV (47% of the mean size) in rev-vdW-DF2, 1.59 (47%) in r²SCAN+rVV10, 1.94 (57%) in optB88-vdW and 1.76 (52%) in RPBE. Every one was too far uphill in every method, so the methods' spread doesn't show this error. VASP repeated three of them in all but RPBE, and was a further 0.05 to 0.36 eV uphill (2% to 13% of the error). In rev-vdW-DF2, 93 differences between them of over 0.3 eV (5.1 on average) were 15% off, and 95% had the right sign. So rev-vdW-DF2 missed our pass mark (0.5 eV and 15%). For 3 that burn two precursors' ligands, the mean absolute error was 5.53 eV (8.9% of the mean size) in rev-vdW-DF2, 4.46 (7.1%) in r²SCAN+rVV10, 5.67 (9.1%) in optB88-vdW and 4.88 (7.8%) in RPBE. So rev-vdW-DF2 missed our pass mark (the same).", "Against 15 barriers of small molecules on Ru, Rh, Ir and NiAl, derived from measurements (three are those of functionals that match molecular beams, one of them RPBE), the mean absolute error was 0.41 eV (46% of the mean size) in rev-vdW-DF2, 0.50 (55%) in r²SCAN+rVV10, 0.35 (39%) in optB88-vdW and 0.16 (18%) in RPBE. On average rev-vdW-DF2 put the 7 from the gas 0.56 eV (77%) too low, the 5 splittings on the surface 0.29 eV (31%) too low and the 3 recombinations 0.28 eV (22%) too high. In rev-vdW-DF2, 29 differences between them of over 0.2 eV (0.87 on average) were 58% off, and 86% had the right sign. So rev-vdW-DF2 missed our pass mark (0.2 eV and 25%, with differences under 50% off and 85% right in sign). RPBE met it. Trends between faces are barely tested. No measured case had a halogen, a precursor or a large ligand, or was on Mo or a silicide.", "Against 9 binding energies of H, O and small molecules on Ru, Rh and Ir, derived from measurements, the mean absolute error was 0.33 eV (29% of the mean size) in rev-vdW-DF2, 0.49 (43%) in r²SCAN+rVV10, 0.33 (29%) in optB88-vdW and 0.29 (25%) in RPBE. In rev-vdW-DF2, all of them were too strong. RPBE's error is mostly that of NH₃ and two alkanes, which it binds too weakly or not at all. In rev-vdW-DF2, 7 differences between them of over 0.2 eV (0.61 on average) were 25% off, and 100% had the right sign. So rev-vdW-DF2 missed our pass mark (0.2 eV and 25%, with differences under 50% off and 85% right in sign). Trends between faces are barely tested. No measured case had a halogen, a precursor or a large ligand, or was on Mo or a compound."], "this_network": {"fragments": 84, "steps": {"with a saddle": 111, "with no saddle on their lowest proposed path": 4, "with an estimated top": 4}, "layers": 14}, "how_steps_are_given": "All are for the bare face, and count from reactants that lie apart, so crowding changes them. A rate is the constant times each reactant's coverage, and a landing's is for one site at its dose's pressure. The bonds and the prefactor are rev-vdW-DF2's, and the prefactor goes with the electronic barrier at 300 °C. The lists of fastest steps rank only scissions, chosen transfers and desorption, and not additions or most other reverse steps, which may be faster.", "cycle": {"simulation": "rev-vdW-DF2's at 225 °C", "outcome": "the cycles deposit an excess of the co-reactant's metal, off the film's composition, with solid Al2O3 favoured; the co-reactant by itself, from the clean face, goes on depositing its own metal", "its last cycle's balance for each Ru atom, to two figures, without traces but with side reactions, which an endless supply of gas can make huge": "Ru(acac)3(g) + 840 Al(CH3CH(CH2)CH3)3(g) → 0.056 Ru4Al13(s) + 0.77 RuAl6(s) + 840 Al(s) + 0.056 Al(CH3CH(CH2)CH3)2(acac)(g) + 0.51 Hacac(g) + 2.3 CH3CHCHC(CH3)O(g) + 0.62 CH3CH(CH3)CH3(g) + 2500 CH3C(CH2)CH3(g) + 0.1 CH3CHO(g) + 0.092 CH3CCH(g) + 1300 H2(g) + 2.5 H2O(g)", "route": "One closed route along that cycle's net flows, for one unit of RuAl6. Others run beside it, so its net reaction needn't be the balance.", "net": {"reaction": "Ru(acac)3(g) + 6 Al(CH3CH(CH2)CH3)3(g) → RuAl6(s) + Hacac(g) + 2 CH3CHCHC(CH3)O(g) + 18 CH3C(CH2)CH3(g) + 11/2 H2(g) + 2 H2O(g)", "electronic energy, and free energy at 200, 300 and 400 °C with each gas at 1 bar, in eV": {"rev-vdW-DF2": [9.27, -8.68, -11.97, -15.26], "r²SCAN+rVV10": [10.91, -7.04, -10.33, -13.62], "optB88-vdW": [10.45, -7.51, -10.79, -14.08], "RPBE": [4.11, -13.84, -17.13, -20.42]}, "agreement": "The functionals agree on the sign at 300 °C, where they differ by up to 6.80 eV, or 54% of its mean size.", "by_other_methods": {"about": "Enthalpy at 298 K, partly from measurement. The gases and the solid's free atoms are in each method, in Gaussians, with rev-vdW-DF2's vibrations. The atoms condense by their elements' measured enthalpies of sublimation (CRC Handbook, 2000), and a compound forms from its elements in rev-vdW-DF2. It has no spin–orbit coupling, whose lowering of a heavy atom would put deposition further downhill. No rate or simulation uses it. Against the tabulated enthalpies of 12 reductions of gaseous halides and oxides by H₂, the mean absolute error was 0.46 eV (20% of the mean size) in ωB97M-V, 0.55 (23%) in ωB97M(2) and 0.35 (15%) in CCSD(T). So ωB97M-V missed our pass mark (0.5 eV and 15%). On the 26 reactions by which the slabs' methods were checked, the mean absolute error was 0.72 eV (21% of the mean size) in ωB97M-V, 0.85 (25%) in ωB97M(2) and 0.32 (9.4%) in CCSD(T). On the 3 that burn ligands, the mean absolute error was 1.68 eV (2.7% of the mean size) in ωB97M-V, 1.68 (2.7%) in ωB97M(2) and 0.32 (2.1%) in CCSD(T) (on the 1 that gave a value). No scored case had Rh or Ir.", "enthalpy_at_25_°C_eV": {"ωB97M-V": 9.06, "ωB97M(2)": 9.22}}}, "doses": [{"dose": "Ru(acac)3", "sum": "6 Al(s) + Ru(acac)3(g) + 3 H* → RuAl6(s) + Hacac(g) + 2 CH3CHCHC(CH3)O(g) + 2 O*", "steps": [{"step": "Ru(acac)3(g) → Ru(acac)3*", "rev-vdW-DF2": [0.0, 3.6, 3.6, 3.5], "r²SCAN+rVV10": [-3.42, 0.0, 3.6, 3.6, 3.5], "optB88-vdW": [-3.85, 0.0, 3.6, 3.6, 3.5], "RPBE": [-0.87, 0.0, 3.6, 2.3, 1.3]}, {"step": "Ru(acac)3* + H* → Ru(acac)2* + Hacac*", "note": "Its top isn't a converged saddle, but is held where a learned potential's was.", "rev-vdW-DF2": [10.4, 10.7, 10.9], "r²SCAN+rVV10": [-4.24, 0.0, 12.7, 12.6, 12.6], "optB88-vdW": [-4.16, 0.27, 9.3, 9.8, 10.2], "RPBE": [-3.81, 0.23, 9.8, 10.2, 10.5], "log10_prefactor": 12.2}, {"step": "Ru(acac)2* → Ru(acac)* + acac*", "rev-vdW-DF2": [0.44, 0.88, 4.1, 5.7, 6.9], "r²SCAN+rVV10": [0.81, 0.9, 3.8, 5.5, 6.7], "optB88-vdW": [0.41, 0.88, 4.1, 5.7, 6.9], "RPBE": [0.11, 0.66, 6.4, 7.7, 8.5], "bonds_at_the_saddle": "Ru–C 3.15 Å", "log10_prefactor": 13.4}, {"step": "Ru(acac)* → Ru* + acac*", "note": "Its lowest proposed path only rose, with no saddle, so the barrier is a lower bound for that path.", "rev-vdW-DF2": [8.6, 9.3, 9.8], "r²SCAN+rVV10": [0.61, 0.61, 5.8, 6.9, 7.8], "optB88-vdW": [0.27, 0.27, 9.4, 10.0, 10.4], "RPBE": [0.25, 0.25, 9.6, 10.2, 10.5], "log10_prefactor": 12.3}, {"step": "Hacac* → Hacac(g)", "rev-vdW-DF2": [2.61, 2.61, -7.7, -3.0, 0.3], "r²SCAN+rVV10": [2.64, 2.64, -8.0, -3.2, 0.1], "optB88-vdW": [2.78, 2.78, -9.5, -4.4, -0.9], "RPBE": [1.34, 1.34, 5.9, 8.3, 9.9], "log10_prefactor": 20.0}, {"step": "acac* → CH3CCHC(CH3)O* + O*", "times": "2", "rev-vdW-DF2": [-0.13, 0.65, 6.7, 7.9, 8.7], "r²SCAN+rVV10": [0.04, 0.67, 6.5, 7.7, 8.6], "optB88-vdW": [-0.24, 0.58, 7.5, 8.5, 9.3], "RPBE": [-0.19, 0.64, 6.8, 8.0, 8.8], "bonds_at_the_saddle": "C–O 1.93 Å", "log10_prefactor": 13.7}, {"step": "CH3CCHC(CH3)O* + H* → CH3CHCHC(CH3)O*", "times": "2", "rev-vdW-DF2": [-0.92, 0.45, 8.6, 9.5, 10.1], "r²SCAN+rVV10": [-1.19, 0.26, 10.6, 11.1, 11.5], "optB88-vdW": [-0.85, 0.48, 8.2, 9.2, 9.8], "RPBE": [-0.91, 0.32, 10.0, 10.6, 11.0], "bonds_at_the_saddle": "C–H 1.83 Å", "log10_prefactor": 13.4}, {"step": "CH3CHCHC(CH3)O* → CH3CHCHC(CH3)O(g)", "times": "2", "rev-vdW-DF2": [2.71, 2.71, -9.4, -4.5, -1.0], "r²SCAN+rVV10": [2.69, 2.69, -9.2, -4.3, -0.9], "optB88-vdW": [2.83, 2.83, -10.6, -5.5, -1.9], "RPBE": [1.6, 1.6, 2.4, 5.3, 7.3], "log10_prefactor": 19.4}, {"step": "Al(s) → Al*", "times": "6", "reaction_energy_eV": {"rev-vdW-DF2": 0.77, "r²SCAN+rVV10": 1.05, "optB88-vdW": 0.68, "RPBE": 0.73}}, {"step": "Ru* → Ru(s)", "reaction_energy_eV": {"rev-vdW-DF2": -1.54, "r²SCAN+rVV10": -1.83, "optB88-vdW": -1.37, "RPBE": -1.11}}, {"step": "1/6 Ru(s) + Al* → 1/6 RuAl6(s)", "times": "6", "reaction_energy_eV": {"rev-vdW-DF2": -1.14, "r²SCAN+rVV10": -1.45, "optB88-vdW": -1.07, "RPBE": -1.1}}]}, {"dose": "Al(CH3CH(CH2)CH3)3", "sum": "6 Al(CH3CH(CH2)CH3)3(g) + 2 O* → 6 Al(s) + 18 CH3C(CH2)CH3(g) + 11/2 H2(g) + 2 H2O(g) + 3 H*", "steps": [{"step": "Al(CH3CH(CH2)CH3)3(g) → Al(CH3CH(CH2)CH3)3*", "times": "6", "rev-vdW-DF2": [-1.69, 0.0, 4.8, 4.7, 4.7], "r²SCAN+rVV10": [-1.83, 0.0, 4.8, 4.7, 4.7], "optB88-vdW": [-1.78, 0.0, 4.8, 4.7, 4.7], "RPBE": [0.21, 0.21, -4.2, -3.7, -3.3]}, {"step": "Al(CH3CH(CH2)CH3)3* → Al(CH3CH(CH2)CH3)2* + CH3CH(CH2)CH3*", "times": "6", "rev-vdW-DF2": [0.1, 0.71, 5.9, 7.3, 8.2], "r²SCAN+rVV10": [0.26, 1.01, 2.8, 4.7, 6.0], "optB88-vdW": [0.06, 0.62, 6.9, 8.1, 8.9], "RPBE": [-0.19, 0.34, 9.9, 10.5, 11.0], "bonds_at_the_saddle": "Al–C 3.27 Å", "log10_prefactor": 13.5}, {"step": "Al(CH3CH(CH2)CH3)2* → Al(CH3CH(CH2)CH3)* + CH3CH(CH2)CH3*", "times": "6", "rev-vdW-DF2": [0.31, 0.6, 6.8, 7.9, 8.7], "r²SCAN+rVV10": [0.58, 0.89, 3.7, 5.4, 6.5], "optB88-vdW": [0.34, 0.56, 7.3, 8.3, 9.0], "RPBE": [0.12, 0.57, 7.2, 8.2, 8.9], "bonds_at_the_saddle": "Al–C 3.29 Å", "log10_prefactor": 13.2}, {"step": "Al(CH3CH(CH2)CH3)* → Al* + CH3CH(CH2)CH3*", "times": "6", "rev-vdW-DF2": [-0.26, 0.13, 11.2, 11.4, 11.6], "r²SCAN+rVV10": [-0.08, 0.36, 8.8, 9.4, 9.8], "optB88-vdW": [-0.33, 0.05, 12.0, 12.1, 12.1], "RPBE": [-0.33, 0.23, 10.1, 10.5, 10.8], "bonds_at_the_saddle": "Al–C 3.20 Å", "log10_prefactor": 12.6}, {"step": "CH3CH(CH2)CH3* → CH3C(CH2)CH3* + H*", "times": "18", "rev-vdW-DF2": [0.45, 0.93, 4.1, 5.7, 6.8], "r²SCAN+rVV10": [0.73, 1.0, 3.4, 5.1, 6.3], "optB88-vdW": [0.37, 0.91, 4.3, 5.8, 6.9], "RPBE": [0.59, 0.98, 3.5, 5.2, 6.4], "bonds_at_the_saddle": "C–H 2.07 Å", "log10_prefactor": 13.8}, {"step": "CH3C(CH2)CH3* → CH3C(CH2)CH3(g)", "times": "18", "rev-vdW-DF2": [0.82, 0.82, 8.7, 10.2, 11.2], "r²SCAN+rVV10": [0.66, 0.66, 10.5, 11.6, 12.4], "optB88-vdW": [0.92, 0.92, 7.6, 9.3, 10.5], "RPBE": [0.01, 0.01, 13.0, 13.1, 13.1], "log10_prefactor": 17.4}, {"step": "2 H* → H2*", "times": "11/2", "rev-vdW-DF2": [0.34, 1.19, 0.7, 2.8, 4.3], "r²SCAN+rVV10": [0.15, 1.0, 2.8, 4.5, 5.8], "optB88-vdW": [0.44, 1.35, -1.0, 1.4, 3.2], "RPBE": [0.33, 1.31, -0.6, 1.8, 3.5], "bonds_at_the_saddle": "H–H 1.11 Å", "log10_prefactor": 13.3}, {"step": "H2* → H2(g)", "times": "11/2", "rev-vdW-DF2": [0.05, 0.05, 11.7, 11.7, 11.6], "r²SCAN+rVV10": [0.04, 0.04, 11.8, 11.7, 11.6], "optB88-vdW": [0.06, 0.06, 11.6, 11.6, 11.5], "RPBE": [-0.01, 0.0, 12.3, 12.1, 12.0], "log10_prefactor": 12.1}, {"step": "Al* → Al(s)", "times": "6", "reaction_energy_eV": {"rev-vdW-DF2": -0.77, "r²SCAN+rVV10": -1.05, "optB88-vdW": -0.68, "RPBE": -0.73}}, {"step": "H* + O* → OH*", "times": "4", "rev-vdW-DF2": [-0.07, 0.89, 3.7, 5.3, 6.4], "r²SCAN+rVV10": [-0.29, 0.73, 5.3, 6.6, 7.5], "optB88-vdW": [0.07, 1.06, 1.8, 3.7, 5.1], "RPBE": [-0.08, 0.95, 2.9, 4.7, 5.9], "bonds_at_the_saddle": "O–H 1.38 Å", "log10_prefactor": 13.0}, {"step": "2 OH* → H2O* + O*", "times": "2", "note": "Its lowest proposed path had no saddle. Any further barrier is the height of a pose on that path over the lowest one.", "rev-vdW-DF2": [1.03, 1.03, 2.8, 4.8, 6.2], "r²SCAN+rVV10": [1.04, 1.04, 2.7, 4.7, 6.2], "optB88-vdW": [1.05, 1.05, 2.6, 4.7, 6.1], "RPBE": [1.01, 1.02, 2.9, 4.9, 6.2], "log10_prefactor": 13.9}, {"step": "H2O* → H2O(g)", "times": "2", "rev-vdW-DF2": [0.6, 0.6, 9.6, 10.5, 11.1], "r²SCAN+rVV10": [0.69, 0.69, 8.6, 9.7, 10.4], "optB88-vdW": [0.6, 0.6, 9.6, 10.5, 11.1], "RPBE": [0.29, 0.29, 12.9, 13.1, 13.1], "log10_prefactor": 15.8}]}]}, "competing_reactions": {"fastest_steps_of_each_reactant_and_ligand": {"Ru(acac)3*": [{"step": "Ru(acac)3* + H* → Ru(acac)2* + Hacac*", "values": "as above"}, {"step": "Ru(acac)3* → Ru(acac)2* + acac*", "note": "Its top isn't a converged saddle, but is held where a learned potential's was.", "rev-vdW-DF2": [7.8, 8.8, 9.4], "r²SCAN+rVV10": [-4.04, 0.48, 8.4, 9.3, 9.9], "optB88-vdW": [-4.34, 0.52, 7.9, 8.9, 9.6], "RPBE": [-3.95, 0.76, 5.4, 6.8, 7.7], "log10_prefactor": 13.5}, {"step": "Ru(acac)3* → Ru(CH3C(O)CC(CH3)O)(acac)2* + H*", "rev-vdW-DF2": [-7.6, -4.4, -2.1], "r²SCAN+rVV10": [-2.31, 2.32, -11.2, -7.4, -4.6], "optB88-vdW": [-2.63, 2.04, -8.2, -4.9, -2.5], "RPBE": [-1.74, 3.02, -18.7, -13.5, -9.9], "bonds_at_the_saddle": "C–H 1.47 Å", "log10_prefactor": 13.1}, {"step": "Ru(acac)3* → Ru(acac)3(g)", "rev-vdW-DF2": [-15.2, -8.7, -4.2], "r²SCAN+rVV10": [3.42, 3.42, -14.5, -8.2, -3.8], "optB88-vdW": [3.85, 3.85, -19.1, -12.0, -7.0], "RPBE": [0.87, 0.87, 12.7, 13.1, 13.1], "log10_prefactor": 21.9}], "Al(CH3CH(CH2)CH3)3*": [{"step": "Al(CH3CH(CH2)CH3)3* → Al(CH3CH(CH2)CH3)2* + CH3CH(CH2)CH3*", "values": "as above"}, {"step": "Al(CH3CH(CH2)CH3)3* → Al(CH3CH(CH2)CH3)3(g)", "rev-vdW-DF2": [1.69, 1.69, 1.8, 4.8, 6.9], "r²SCAN+rVV10": [1.83, 1.83, 0.3, 3.6, 5.9], "optB88-vdW": [1.78, 1.78, 0.9, 4.1, 6.3], "RPBE": [-0.21, 0.0, 13.0, 13.1, 13.1], "log10_prefactor": 19.7}], "acac*": [{"step": "acac* → CH3C(CH)O* + CH3CO*", "rev-vdW-DF2": [0.44, 0.46, 8.3, 9.1, 9.7], "r²SCAN+rVV10": [0.48, 0.48, 8.4, 9.2, 9.8], "optB88-vdW": [0.36, 0.41, 8.8, 9.6, 10.1], "RPBE": [0.0, 0.36, 9.4, 10.0, 10.5], "bonds_at_the_saddle": "C–C 2.15 Å", "log10_prefactor": 13.2}, {"step": "acac* → CH3CCHC(CH3)O* + O*", "values": "as above"}, {"step": "acac* → CH3C(O)CC(CH3)O* + H*", "rev-vdW-DF2": [-0.01, 0.95, 5.5, 7.1, 8.2], "r²SCAN+rVV10": [0.02, 0.82, 6.9, 8.2, 9.2], "optB88-vdW": [-0.07, 1.06, 4.3, 6.1, 7.4], "RPBE": [-0.3, 0.83, 6.8, 8.2, 9.1], "bonds_at_the_saddle": "C–H 1.41 Å", "log10_prefactor": 15.4}], "CH3CH(CH2)CH3*": [{"step": "CH3CH(CH2)CH3* → CH3C(CH2)CH3* + H*", "values": "as above"}]}, "the_precursor_alone": {"gases_given_off_less_taken_up_per_nm2": {"CH3CCH(g)": 4.9, "Ru(acac)3(g)": -3.5, "CH3CHCHC(CH3)O(g)": 3.2, "C2H2(g)": 3.1, "CH3CHO(g)": 2.5, "CH2CCHCCH(g)": 1.2, "CO(g)": 0.73}, "left_on_each_nm2": {"O*": 14}, "one_of_its_routes": "Ru(acac)3(g) → Ru(s) + 9/4 CH3CHCHC(CH3)O(g) + 3/4 CH2CCHCCH(g) + 15/4 O*", "steps": [{"step": "Ru(acac)3(g) → Ru(acac)3*", "values": "as above"}, {"step": "Ru(acac)3* → Ru(acac)2* + acac*", "values": "as above"}, {"step": "Ru(acac)2* → Ru(acac)* + acac*", "values": "as above"}, {"step": "Ru(acac)* → Ru* + acac*", "values": "as above"}, {"step": "acac* → CH3CCHC(CH3)O* + O*", "times": "3", "values": "as above"}, {"step": "CH3CCHC(CH3)O* → CH3CCHCCH3* + O*", "times": "3/4", "rev-vdW-DF2": [-0.39, 0.55, 7.7, 8.6, 9.3], "r²SCAN+rVV10": [-0.28, 0.55, 7.6, 8.6, 9.3], "optB88-vdW": [-0.52, 0.43, 8.9, 9.7, 10.2], "RPBE": [-0.37, 0.61, 7.0, 8.1, 8.9], "bonds_at_the_saddle": "C–O 2.10 Å", "log10_prefactor": 13.5}, {"step": "CH3CCHCCH3* → CH3CCHCCH2* + H*", "times": "3/4", "rev-vdW-DF2": [0.37, 1.24, 0.5, 2.5, 4.0], "r²SCAN+rVV10": [0.51, 1.39, -1.1, 1.2, 2.9], "optB88-vdW": [0.26, 1.24, 0.5, 2.6, 4.0], "RPBE": [0.18, 1.27, 0.2, 2.3, 3.8], "bonds_at_the_saddle": "C–H 1.81 Å", "log10_prefactor": 13.4}, {"step": "CH3CCHCCH2* → CH2CCHCCH2* + H*", "times": "3/4", "rev-vdW-DF2": [0.61, 1.36, -0.8, 1.4, 3.0], "r²SCAN+rVV10": [0.82, 1.55, -2.8, -0.3, 1.6], "optB88-vdW": [0.56, 1.38, -1.0, 1.3, 2.9], "RPBE": [0.72, 1.59, -3.2, -0.6, 1.3], "bonds_at_the_saddle": "C–H 1.79 Å", "log10_prefactor": 13.4}, {"step": "CH2CCHCCH2* → CH2CCHCCH* + H*", "times": "3/4", "rev-vdW-DF2": [0.21, 0.95, 3.6, 5.1, 6.1], "r²SCAN+rVV10": [0.09, 0.82, 5.0, 6.2, 7.1], "optB88-vdW": [0.42, 1.16, 1.4, 3.3, 4.6], "RPBE": [0.59, 1.4, -1.2, 1.1, 2.8], "bonds_at_the_saddle": "C–H 1.77 Å", "log10_prefactor": 13.4}, {"step": "CH3CCHC(CH3)O* + H* → CH3CHCHC(CH3)O*", "times": "9/4", "values": "as above"}, {"step": "CH3CHCHC(CH3)O* → CH3CHCHC(CH3)O(g)", "times": "9/4", "values": "as above"}, {"step": "CH2CCHCCH* → CH2CCHCCH(g)", "times": "3/4", "rev-vdW-DF2": [3.07, 3.07, -12.3, -6.6, -2.7], "r²SCAN+rVV10": [3.26, 3.26, -14.3, -8.3, -4.1], "optB88-vdW": [2.9, 2.9, -10.5, -5.1, -1.4], "RPBE": [1.78, 1.78, 1.5, 4.7, 7.0], "log10_prefactor": 20.4}, {"step": "Ru* → Ru(s)", "values": "as above"}]}, "by_thermodynamics": {"about": "Each reactant's most favourable overall reaction by itself or with the film, whatever its rate, among the calculated solids and this network's gases, by rev-vdW-DF2's free energy at 300 °C.", "Ru(acac)3": {"reaction": "4 RuAl(s) + Ru(acac)3(g) → 2 Al2O3(s) + 5 Ru(s) + 39/4 C(s) + 21/4 CH4(g)", "electronic energy, and free energy at 200, 300 and 400 °C with each gas at 1 bar, in eV": {"rev-vdW-DF2": [-19.97, -21.89, -22.2, -22.49], "r²SCAN+rVV10": [-20.81, -22.72, -23.04, -23.33], "optB88-vdW": [-20.87, -22.78, -23.1, -23.39], "RPBE": [-15.9, -17.81, -18.13, -18.42]}, "agreement": "The functionals agree on the sign at 300 °C, where they differ by up to 4.97 eV, or 23% of its mean size."}, "Al(CH3CH(CH2)CH3)3": {"reaction": "2 RuAl(s) + Al(CH3CH(CH2)CH3)3(g) → Ru2Al3(s) + 21/4 C(s) + 27/4 CH4(g)", "electronic energy, and free energy at 200, 300 and 400 °C with each gas at 1 bar, in eV": {"rev-vdW-DF2": [-3.47, -7.3, -8.0, -8.69], "r²SCAN+rVV10": [-3.66, -7.48, -8.19, -8.87], "optB88-vdW": [-3.37, -7.19, -7.9, -8.58], "RPBE": [-3.77, -7.59, -8.3, -8.98]}, "agreement": "The functionals agree on the sign at 300 °C, where they differ by up to 0.40 eV, or 5% of its mean size."}}, "decomposition_in_the_gas": {"method": "Single points in Gaussian bases in our DFT code, on PBE0-D3(BJ) structures, for the single steps that a search with the learned potential OrbMol-v2 found likeliest. Saddles have transition-state theory's rates, and bonds that break without one a ceiling, from rejoining at every collision. The rates are for 10 Pa of the vapour in 100 Pa of N2, and are forward ones alone, so less is lost where the products rejoin. Surfaces, chains and routes of several steps aren't counted, and can be far faster. Against 5 measured rates of silanes' and aluminium alkyls' eliminations at high pressure, the rates were off by a mean factor of 18.1 in ωB97M-V, 19.8 in PBE0-D3(BJ) and 86.0 in r²SCAN-D4. As free-energy barriers, in ωB97M-V, 8 differences between them of over 0.2 eV (0.68 on average) were 29% off, and 100% had the right sign. So ωB97M-V missed our pass mark (tenfold, with differences under 50% off and 85% right in sign). No transition metal's rate was checked, nor the slowing at low pressure. These rates aren't in the simulation.", "Ru(acac)3": {"fastest_at_400_°C": "Ru(acac)3 → Ru(CH3C(O)CHCO)(acac)2 + CH3", "log10 of a ceiling on the calculated channels' forward rate per second at 200, 300 and 400 °C": {"ωB97M-V": [-11.2, -6.0, -2.2], "PBE0-D3(BJ)": [-10.8, -5.5, -1.7], "r²SCAN-D4": [-7.6, -3.1, 0.1], "ωB97M(2)": [-9.3, -4.5, -1.1]}}, "Al(CH3CH(CH2)CH3)3": {"fastest_at_400_°C": "Al(CH3CH(CH2)CH3)3 → AlH(CH3CH(CH2)CH3)2 + CH3C(CH2)CH3", "doubts": ["Some of these results are doubtful; see the notes after them."], "log10 of the calculated channels' forward rate per second at 200, 300 and 400 °C": {"ωB97M-V": [1.4, 3.6, 5.1], "PBE0-D3(BJ)": [2.2, 4.3, 5.7], "r²SCAN-D4": [3.6, 5.4, 6.4], "ωB97M(2)": [1.1, 3.3, 4.9], "CCSD(T)": [1.1, 3.3, 4.9]}, "notes_on_the_results": {"doubts": ["This molecule is one of the check's. At 140 °C and high pressure, ωB97M-V's rate for single molecules is 280 times too fast."]}}}}, "simulated_growth": {"about": "Simulated every 25 °C. Growth is the metal's atoms a nm² in the last cycle, and counts from 0.15. It's unlimited, as in chemical vapour deposition, if it's over 30 or if a dose of the precursor by itself still deposits over a quarter as much after 200 to 1,900 s of it, on the shared steps, which lack any traps or routes that this cycle's add. That deposit may then still be changing, by tenfold or more. What one reactant deposits otherwise is named at about that share, and etching is a net loss of the metal. Such rates assume an endless supply of gas. Self-limited growth needn't be saturated, since the cycle may clear the residues that stop a reactant by itself. A window is where growth is self-limited, the metal's share of the deposit is within 9 at.% of the film's, the precursor doesn't go on depositing with its residues, and no foreign solid is named. One is named only if it's favoured at the end of every dose (in unlimited growth, of the precursor's), among the elements and the incomplete set of compounds, nearly all binary, that were calculated. The face also has to hold over one atom a nm² of each of its foreign elements, even if only in whole ligands, so a solid may be favoured within a window too. Of several, the one that gains most for each of its atoms is named, though another may be more stable. Where the cycles swing, and no solid passes that test in all of them, one that passes it in over half of them is named. All four functionals put every checked deposition from a halide, a carbonyl or RuO4 too far uphill, by about half of its enthalpy's mean size, so a lack of growth, or etching, may be false even where they agree.", "doubt": "The precursor's carbon has no sink in the model's main runs, so any that stays shuts the face, and limits the growth by assumption. A lack of deposition by the precursor alone, or a window's upper end, is therefore no sign that it's stable. In the other limit, if its carbon can also become graphite with no barrier, which may be too easy, the precursor alone still stops up to 650 °C in rev-vdW-DF2. Other residues, or fragments that don't reach bare C, can still shut the face, so that is no sign of stability either. At 325 to 375 °C in optB88-vdW the cycles don't settle, but swing, and their mean is given. Such swings need the model's uniform layer, and may not be real. Near or below the simulated amounts of O*, DFT's layers rebuild the face or react, so their saturation is unsure, and a real face may go on reacting.", "rev-vdW-DF2": {"outcomes": {"50 °C": "no growth of RuAl, with solid Al2O3 favoured; the co-reactant by itself, from the clean face, goes on depositing its own metal", "75 °C": "no growth of RuAl, with solid C favoured; the co-reactant by itself, from the clean face, goes on depositing its own metal", "100 to 200 °C": "no growth of RuAl, with solid Al2O3 favoured; the co-reactant by itself, from the clean face, goes on depositing its own metal", "250 °C": "the cycles deposit an excess of the co-reactant's metal, off the film's composition, with solid Al2O3 favoured; a dose converts or removes nearly all of the main solid within reach, so the amounts may depend on that assumed depth; the co-reactant by itself, from the clean face, goes on depositing its own metal", "275 to 300 °C": "the cycles deposit an excess of the co-reactant's metal, off the film's composition, with solid Al2O3 favoured; the co-reactant by itself, from the clean face, goes on depositing its own metal", "325 °C": "the cycles deposit an excess of the co-reactant's metal, off the film's composition, with solid Al2O3 favoured; a dose converts or removes nearly all of the main solid within reach, so the amounts may depend on that assumed depth; the co-reactant by itself, from the clean face, goes on depositing its own metal", "350 to 625 °C": "the cycles deposit an excess of the co-reactant's metal, off the film's composition; a dose converts or removes nearly all of the main solid within reach, so the amounts may depend on that assumed depth; the co-reactant by itself, from the clean face, goes on depositing its own metal", "650 °C": "the cycles deposit an excess of the co-reactant's metal, off the film's composition; the co-reactant by itself, from the clean face, goes on depositing its own metal"}, "°C": [100, 150, 200, 250, 300, 350], "Ru in a cycle": [0.011, 0, 0.033], "Al in a cycle": [0.012, 0, 380000], "Ru from the precursor alone, with no sink for its carbon": [0, 0.019, 0, 0.011, 0, 0, 0], "Ru from the precursor alone, if its residues can form solids, and its carbon graphite, with no barrier": [0, 0.019, 0, 0.021, 0, 0, 0], "atoms from Al(CH3CH(CH2)CH3)3 alone, in one dose after a long exposure of the clean face": [26, 740, 12000, 110000, 710000, 3500000], "still_changing_in_the_last_cycle": "125 °C", "earlier_cycles_that_did_grow_where_the_last_doesn't,_if_ten_or_more": {"200 °C": 20}, "C left in broken ligands by its first dose": [9.8, 0], "at_200_°C_where_the_cycles_give_no_growth": {"most_limiting_step": "2 OH* → H2O* + O*, in the dose and purge of Al(CH3CH(CH2)CH3)3. Its barrier on the bare face is 1.03 eV. Made ten times faster both ways, it raises the growth a few cycles later from 0.033 to 0.094, the most of 1 tried that pile up no residue. Over the last 20 of 200 more cycles the mean growth is 0.091 with that haste, and 0.025 without."}}, "r²SCAN+rVV10": {"outcomes": {"50 °C": "no growth of RuAl, with solid Al2O3 favoured", "75 °C": "no growth of RuAl, with solid Al2O3 favoured; the co-reactant by itself, from the clean face, goes on depositing its own metal", "100 to 125 °C": "no growth of RuAl, with solid C favoured; the co-reactant by itself, from the clean face, goes on depositing its own metal", "150 °C": "the cycles deposit an excess of the co-reactant's metal, with solid Al2O3 favoured; the co-reactant by itself, from the clean face, goes on depositing its own metal", "175 to 275 °C": "the cycles deposit an excess of the co-reactant's metal, off the film's composition, with solid Al2O3 favoured; the co-reactant by itself, from the clean face, goes on depositing its own metal", "300 to 350 °C": "the cycles deposit an excess of the co-reactant's metal, off the film's composition; the co-reactant by itself, from the clean face, goes on depositing its own metal", "375 to 650 °C": "the cycles deposit an excess of the co-reactant's metal, off the film's composition; a dose converts or removes nearly all of the main solid within reach, so the amounts may depend on that assumed depth; the co-reactant by itself, from the clean face, goes on depositing its own metal"}, "°C": [100, 150, 200, 250, 300, 350], "Ru in a cycle": [0], "Al in a cycle": [0, 2.1], "Ru from the precursor alone, with no sink for its carbon": [0, 0, 0.011, 0.0061, 0, 0], "Ru from the precursor alone, if its residues can form solids, and its carbon graphite, with no barrier": [0, 0, 0.011, 0.019, 0.0059, 0, 0], "atoms from Al(CH3CH(CH2)CH3)3 alone, in one dose after a long exposure of the clean face": [2.9, 95, 2000, 23000, 180000, 690000], "still_changing_in_the_last_cycle": "175 to 200 °C", "at_125_°C_where_the_cycles_give_no_growth": {"most_limiting_step": "The face is still slowly filling with O, of which the doses remove less than they bring."}}, "optB88-vdW": {"°C": [100, 150, 200, 250, 300, 350], "Ru in a cycle": [0.025, 0, 0.041], "Al in a cycle": [0], "Ru from the precursor alone, with no sink for its carbon": [0, 0.0053, 0.0088, 0, 0, 0, 0], "Ru from the precursor alone, if its residues can form solids, and its carbon graphite, with no barrier": [0, 0.0053, 0.0088, 0, 0, 0, 0], "atoms from Al(CH3CH(CH2)CH3)3 alone, in one dose after a long exposure of the clean face": [340, 5900, 59000, 410000, 2100000, 7200000], "still_changing_in_the_last_cycle": "100 and 175 to 200 °C", "earlier_cycles_that_did_grow_where_the_last_doesn't,_if_ten_or_more": {"125 °C": 17}, "where_the_layer_swings_from_cycle_to_cycle_so_that_the_last_ones'_mean_is_given": "325 to 375 °C", "C left in broken ligands by its first dose": [5.3, 0.0096, 0], "at_200_°C_where_the_cycles_give_no_growth": {"most_limiting_step": "The face is still slowly filling with O, of which the doses remove less than they bring."}}, "RPBE": {"outcomes": {"50 to 225 °C": "no growth of RuAl, with solid C favoured"}, "°C": [100, 150, 200, 250, 300, 350], "Ru in a cycle": [0, 0, 0, 0, 0, 0, 0], "Al in a cycle": [0, 0, 0, 0, 0, 0, 0], "Ru from the precursor alone, with no sink for its carbon": [0, 0, 0, 0, 0, 0, 0], "Ru from the precursor alone, if its residues can form solids, and its carbon graphite, with no barrier": [0, 0, 0, 0, 0, 0, 0], "C left in broken ligands by its first dose": [0, 0], "at_400_°C_where_the_cycles_give_no_growth": {"most_limiting_step": "The face is still slowly filling with O, of which the doses remove less than they bring."}}, "rev-vdW-DF2, if every adsorbate crowds every other": {"50 to 75 °C": "no growth of RuAl, with solid C favoured", "100 °C": "no growth of RuAl, with solid C favoured; the co-reactant by itself, from the clean face, goes on depositing its own metal", "125 to 175 °C": "no growth of RuAl, with solid Al2O3 favoured; the co-reactant by itself, from the clean face, goes on depositing its own metal", "200 °C": "no growth of RuAl, with solid C favoured; the co-reactant by itself, from the clean face, goes on depositing its own metal", "225 to 650 °C": "no growth of RuAl, with solid Al2O3 favoured; the co-reactant by itself, from the clean face, goes on depositing its own metal"}}, "one_simulated_cycle": {"about": "Only the largest amounts are given.", "doses": [{"dose": "Ru(acac)3", "gases_given_off_less_taken_up": {"CH3CHCHC(CH3)O(g)": 4.1, "Hacac(g)": 1.0, "CH3CCH(g)": 0.072, "H2(g)": 0.009, "Al(CH3CH(CH2)CH3)2(acac)(g)": 0.0059}, "left_after_its_purge": {"O*": 5.1, "Al(CH3CH(CH2)CH3)(acac)*": 0.58}, "change_in_solids": {"RuAl6(s)": 1.5, "Ru4Al13(s)": 0.12}}, {"dose": "Al(CH3CH(CH2)CH3)3", "gases_given_off_less_taken_up": {"CH3C(CH2)CH3(g)": 5100, "H2(g)": 2500, "Al(CH3CH(CH2)CH3)3(g)": -1700, "H2O(g)": 4.9, "CH3CH(CH3)CH3(g)": 1.2, "CH3CHCHC(CH3)O(g)": 0.52, "CH3CCH(g)": 0.11}, "left_after_its_purge": {"Al*": 7.7, "CH3C(CH)O*": 1.6, "H*": 1.0, "CH3C(C)O*": 0.92, "CH3CCHCCH3*": 0.91}, "change_in_solids": {"Al(s)": 1700, "RuAl6(s)": 0.031}}]}, "simulated_window_up_to_400_°C": {"rev-vdW-DF2": "none", "r²SCAN+rVV10": "none", "optB88-vdW": "none", "RPBE": "none", "agreement": "No functional has one.", "rev-vdW-DF2, if every adsorbate crowds every other": "none"}}